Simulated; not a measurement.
{"series": "Ions by the loss of X from Co(OH)X, in the gas", "what_changes": "the ligand X", "about": "These values are gathered from the members' own records, and the series may have further members that aren't given here. A pair of members is compared in the methods that have both. The methods disagree on it if two put it in opposite orders, each by more than any stated margin, and it's otherwise too close to tell if one is within that margin. Signs are counted likewise. A percentage is null where the mean size is within the margin. Agreement between methods doesn't show that they're right.", "quantities": [{"quantity": "the threshold at 0 K of dissociative attachment, with the electron on what is lost, in eV", "methods_and_checks": ["A threshold is the least energy that an electron has to bring for the parts at rest, with no barrier or resonance calculated, and a negative one means that the step gives out energy. Single points in PySCF, in a triple-zeta basis with diffuse functions (quadruple zeta for CCSD(T)), on ωB97X-D3(BJ) structures, with a shared spin–orbit shift and, unless the value is vertical, zero-point energy. A member may never have been made. Each ion has the lowest form that any start reached. Other isomers weren't searched for, and may lie lower. Thresholds of attachment aren't checked against measurements."], "members": [{"member": "e⁻ + Co(EtCp)(OH) → Co(OH) + EtCp⁻ (X = EtCp, ethylcyclopentadienyl)", "note": "In ωB97M-V, Co(OH) is a mixture of spins (⟨S²⟩ is 2.29, against 2.00 for a pure triplet), and no energy is corrected for that.", "ωB97M-V": 1.76, "PBE0-D3(BJ)": 1.83, "r²SCAN-D4": 1.86, "B2GP-PLYP-D3(BJ)": 1.93}, {"member": "e⁻ + CoF(OH) → Co(OH) + F⁻ (X = F)", "note": "In B2GP-PLYP-D3(BJ), CoF(OH) slid away from the electronic state that it started in. In ωB97M-V, Co(OH) is a mixture of spins (⟨S²⟩ is 2.29, against 2.00 for a pure triplet), and no energy is corrected for that.", "ωB97M-V": 1.99, "PBE0-D3(BJ)": 2.05, "r²SCAN-D4": 2.13, "B2GP-PLYP-D3(BJ)": 2.18, "CCSD(T)": 2.15}, {"member": "e⁻ + CoCl(OH) → Co(OH) + Cl⁻ (X = Cl)", "note": "In ωB97M-V, Co(OH) is a mixture of spins (⟨S²⟩ is 2.29, against 2.00 for a pure triplet), and no energy is corrected for that.", "ωB97M-V": 0.86, "PBE0-D3(BJ)": 0.96, "r²SCAN-D4": 0.97, "B2GP-PLYP-D3(BJ)": 1.11, "CCSD(T)": 1.06}, {"member": "e⁻ + Co(OH)2 → Co(OH) + OH⁻ (X = OH, hydroxo)", "note": "In ωB97M-V, Co(OH) is a mixture of spins (⟨S²⟩ is 2.29, against 2.00 for a pure triplet), and no energy is corrected for that.", "ωB97M-V": 2.55, "PBE0-D3(BJ)": 2.65, "r²SCAN-D4": 2.69, "B2GP-PLYP-D3(BJ)": 2.77, "CCSD(T)": 2.73}], "agreement": {"margin": 0.05, "all methods": {"on_each_member's_sign": {"agree": 4, "disagree": 0}, "on_each_pair's_order": {"agree": 6, "disagree": 0}}, "PBE0-D3(BJ) against ωB97M-V": {"on_each_member's_sign": {"agree": 4, "disagree": 0}, "on_each_pair's_order": {"agree": 6, "disagree": 0}, "mean_difference": 0.0825, "mean_absolute_difference_as_percent_of_the_mean_size": 4.6, "mean_absolute_difference_in_changes_between_members_as_percent_of_their_mean_size": 2.8}, "r²SCAN-D4 against ωB97M-V": {"on_each_member's_sign": {"agree": 4, "disagree": 0}, "on_each_pair's_order": {"agree": 6, "disagree": 0}, "mean_difference": 0.123, "mean_absolute_difference_as_percent_of_the_mean_size": 6.8, "mean_absolute_difference_in_changes_between_members_as_percent_of_their_mean_size": 2.8}, "B2GP-PLYP-D3(BJ) against ωB97M-V": {"on_each_member's_sign": {"agree": 4, "disagree": 0}, "on_each_pair's_order": {"agree": 6, "disagree": 0}, "mean_difference": 0.208, "mean_absolute_difference_as_percent_of_the_mean_size": 11.6, "mean_absolute_difference_in_changes_between_members_as_percent_of_their_mean_size": 5.1}, "CCSD(T) against ωB97M-V": {"on_each_member's_sign": {"agree": 3, "disagree": 0}, "on_each_pair's_order": {"agree": 3, "disagree": 0}, "mean_difference": 0.18, "mean_absolute_difference_as_percent_of_the_mean_size": 10.0, "mean_absolute_difference_in_changes_between_members_as_percent_of_their_mean_size": 2.4}}}, {"quantity": "the threshold at 0 K of dissociative ionisation, in eV", "methods_and_checks": ["A threshold is the least energy that an electron has to bring for the parts at rest, with no barrier or resonance calculated, and a negative one means that the step gives out energy. Single points in PySCF, in a triple-zeta basis with diffuse functions (quadruple zeta for CCSD(T)), on ωB97X-D3(BJ) structures, with a shared spin–orbit shift and, unless the value is vertical, zero-point energy. A member may never have been made. Each ion has the lowest form that any start reached. Other isomers weren't searched for, and may lie lower. The check that follows covers only the members that are marked as within it. On 16 measured thresholds of dissociative ionisation (of halomethanes, three hydrides and three carbonyls), ωB97M-V is off by a mean of 0.25 eV (2.1%), which passes the limit of 3% that was set beforehand, as do its trends."], "members": [{"member": "e⁻ + Co(EtCp)(OH) → Co(OH)⁺ + EtCp + 2 e⁻ (X = EtCp, ethylcyclopentadienyl)", "ωB97M-V": 11.46, "PBE0-D3(BJ)": 11.38, "r²SCAN-D4": 11.5, "B2GP-PLYP-D3(BJ)": 11.48}, {"member": "e⁻ + CoF(OH) → Co(OH)⁺ + F + 2 e⁻ (X = F)", "note": "In B2GP-PLYP-D3(BJ), CoF(OH) slid away from the electronic state that it started in.", "ωB97M-V": 13.36, "PBE0-D3(BJ)": 13.21, "r²SCAN-D4": 13.48, "B2GP-PLYP-D3(BJ)": 13.34, "CCSD(T)": 13.43}, {"member": "e⁻ + CoCl(OH) → Co(OH)⁺ + Cl + 2 e⁻ (X = Cl)", "ωB97M-V": 12.48, "PBE0-D3(BJ)": 12.42, "r²SCAN-D4": 12.6, "B2GP-PLYP-D3(BJ)": 12.44, "CCSD(T)": 12.53}, {"member": "e⁻ + Co(OH)2 → Co(OH)⁺ + OH + 2 e⁻ (X = OH, hydroxo)", "ωB97M-V": 12.29, "PBE0-D3(BJ)": 12.17, "r²SCAN-D4": 12.36, "B2GP-PLYP-D3(BJ)": 12.32, "CCSD(T)": 12.45}], "agreement": {"margin": 0.05, "all methods": {"on_each_member's_sign": {"agree": 4, "disagree": 0}, "on_each_pair's_order": {"agree": 6, "disagree": 0}}, "PBE0-D3(BJ) against ωB97M-V": {"on_each_member's_sign": {"agree": 4, "disagree": 0}, "on_each_pair's_order": {"agree": 6, "disagree": 0}, "mean_difference": -0.102, "mean_absolute_difference_as_percent_of_the_mean_size": 0.8, "mean_absolute_difference_in_changes_between_members_as_percent_of_their_mean_size": 5.3}, "r²SCAN-D4 against ωB97M-V": {"on_each_member's_sign": {"agree": 4, "disagree": 0}, "on_each_pair's_order": {"agree": 6, "disagree": 0}, "mean_difference": 0.0875, "mean_absolute_difference_as_percent_of_the_mean_size": 0.7, "mean_absolute_difference_in_changes_between_members_as_percent_of_their_mean_size": 4.9}, "B2GP-PLYP-D3(BJ) against ωB97M-V": {"on_each_member's_sign": {"agree": 4, "disagree": 0}, "on_each_pair's_order": {"agree": 6, "disagree": 0}, "mean_difference": -0.0025, "mean_absolute_difference_as_percent_of_the_mean_size": 0.2, "mean_absolute_difference_in_changes_between_members_as_percent_of_their_mean_size": 4.2}, "CCSD(T) against ωB97M-V": {"on_each_member's_sign": {"agree": 3, "disagree": 0}, "on_each_pair's_order": {"agree": 3, "disagree": 0}, "mean_difference": 0.0933, "mean_absolute_difference_as_percent_of_the_mean_size": 0.7, "mean_absolute_difference_in_changes_between_members_as_percent_of_their_mean_size": 10.3}}}, {"quantity": "the threshold at 0 K of dissociative attachment, with the electron on what remains, in eV", "methods_and_checks": ["A threshold is the least energy that an electron has to bring for the parts at rest, with no barrier or resonance calculated, and a negative one means that the step gives out energy. Single points in PySCF, in a triple-zeta basis with diffuse functions (quadruple zeta for CCSD(T)), on ωB97X-D3(BJ) structures, with a shared spin–orbit shift and, unless the value is vertical, zero-point energy. A member may never have been made. Each ion has the lowest form that any start reached. Other isomers weren't searched for, and may lie lower. Thresholds of attachment aren't checked against measurements."], "members": [{"member": "e⁻ + Co(EtCp)(OH) → Co(OH)⁻ + EtCp (X = EtCp, ethylcyclopentadienyl)", "ωB97M-V": 2.34, "PBE0-D3(BJ)": 2.28, "r²SCAN-D4": 2.24, "B2GP-PLYP-D3(BJ)": 2.4}, {"member": "e⁻ + CoF(OH) → Co(OH)⁻ + F (X = F)", "note": "In B2GP-PLYP-D3(BJ), CoF(OH) slid away from the electronic state that it started in.", "ωB97M-V": 4.24, "PBE0-D3(BJ)": 4.11, "r²SCAN-D4": 4.22, "B2GP-PLYP-D3(BJ)": 4.27, "CCSD(T)": 4.22}, {"member": "e⁻ + CoCl(OH) → Co(OH)⁻ + Cl (X = Cl)", "ωB97M-V": 3.36, "PBE0-D3(BJ)": 3.32, "r²SCAN-D4": 3.34, "B2GP-PLYP-D3(BJ)": 3.36, "CCSD(T)": 3.32}, {"member": "e⁻ + Co(OH)2 → Co(OH)⁻ + OH (X = OH, hydroxo)", "ωB97M-V": 3.17, "PBE0-D3(BJ)": 3.07, "r²SCAN-D4": 3.1, "B2GP-PLYP-D3(BJ)": 3.24, "CCSD(T)": 3.24}], "agreement": {"margin": 0.05, "all methods": {"on_each_member's_sign": {"agree": 4, "disagree": 0}, "on_each_pair's_order": {"agree": 6, "disagree": 0}}, "PBE0-D3(BJ) against ωB97M-V": {"on_each_member's_sign": {"agree": 4, "disagree": 0}, "on_each_pair's_order": {"agree": 6, "disagree": 0}, "mean_difference": -0.0825, "mean_absolute_difference_as_percent_of_the_mean_size": 2.5, "mean_absolute_difference_in_changes_between_members_as_percent_of_their_mean_size": 5.3}, "r²SCAN-D4 against ωB97M-V": {"on_each_member's_sign": {"agree": 4, "disagree": 0}, "on_each_pair's_order": {"agree": 6, "disagree": 0}, "mean_difference": -0.0525, "mean_absolute_difference_as_percent_of_the_mean_size": 1.6, "mean_absolute_difference_in_changes_between_members_as_percent_of_their_mean_size": 4.9}, "B2GP-PLYP-D3(BJ) against ωB97M-V": {"on_each_member's_sign": {"agree": 4, "disagree": 0}, "on_each_pair's_order": {"agree": 6, "disagree": 0}, "mean_difference": 0.04, "mean_absolute_difference_as_percent_of_the_mean_size": 1.2, "mean_absolute_difference_in_changes_between_members_as_percent_of_their_mean_size": 4.1}, "CCSD(T) against ωB97M-V": {"on_each_member's_sign": {"agree": 3, "disagree": 0}, "on_each_pair's_order": {"agree": 3, "disagree": 0}, "mean_difference": 0.00333, "mean_absolute_difference_as_percent_of_the_mean_size": 1.2, "mean_absolute_difference_in_changes_between_members_as_percent_of_their_mean_size": 10.3}}}]}